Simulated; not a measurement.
{"formula": "Ca3Mg2Fe(CO3)6", "space_group": "P-1", "property": "magnetic ground state among collinear orders", "method": {"name": "r²SCAN+U (U = 2.5 eV on Fe)", "program": "dft", "known_error": "On oxides and halides with a U in our tests, it told rightly whether a magnet has a net moment or is an antiferromagnet in 158 of 184, missed measured ordered moments by 0.3 μB on average, and gave an order to 10 of 11 that really have none. Its competing phases and elements may have used one too. Put on one zero, their energies agreed within 0.13 meV per atom in nine of ten, but about one magnetic run in fifty ended in another state."}, "notes": ["The moments are spins alone, and a site's is that within a sphere whose radius is about 0.4 of its atom's shortest bond.", "In our tests on oxides, the gap in r²SCAN with a U missed measured ones by 0.5 eV on average, and was about as often too wide as too narrow."], "caution": "Some of these results are doubtful; see the notes after them.", "values": {"magnetic_order": "antiferromagnetic", "kind_of_order_is_decided_in_this_method": true, "net_moment_μB_per_formula_unit": 0.0, "site_moments_μB": {"Fe": [3.48, -3.48]}, "list_of_orders": [{"order": "the ground state's order (spins opposed in all of the Fe–Fe pairs at 4.82 Å, half at 6.02 Å and all at 12.37 Å)", "energy_meV_per_magnetic_atom": -1.5}, {"order": "spins opposed in all of the Fe–Fe pairs at 4.82 Å, half at 6.02 Å and none at 12.37 Å", "energy_meV_per_magnetic_atom": -1.5}, {"order": "parallel spins", "energy_meV_per_magnetic_atom": 0}, {"order": "spins opposed in none of the Fe–Fe pairs at 4.82 Å, none at 6.02 Å and all at 12.37 Å", "energy_meV_per_magnetic_atom": 0.0}]}, "structure": {"cell": {"a": 4.819, "b": 6.019, "c": 12.374, "alpha": 100.4, "beta": 89.61, "gamma": 113.69}, "sites": [["Ca", "1a", 0, 0, 0], ["Ca", "2i", 0.345, 0.6661, 0.6697], ["Mg", "2i", 0.3316, 0.6682, 0.166], ["Fe", "1b", 0, 0, 0.5], ["C", "2i", 0.0127, 0.0151, 0.7496], ["C", "2i", 0.3234, 0.6466, 0.9192], ["C", "2i", 0.3368, 0.6867, 0.4134], ["O", "2i", 0.0678, 0.9089, 0.6574], ["O", "2i", 0.0721, 0.691, 0.4225], ["O", "2i", 0.1254, 0.5664, 0.8367], ["O", "2i", 0.2113, 0.0989, 0.8322], ["O", "2i", 0.2457, 0.9711, 0.2393], ["O", "2i", 0.2648, 0.7439, 0.0129], ["O", "2i", 0.4063, 0.5995, 0.3198], ["O", "2i", 0.4155, 0.3617, 0.0932], ["O", "2i", 0.4756, 0.2383, 0.5014]], "relaxed_in": "r²SCAN+U (U = 2.5 eV on Fe)", "starting_structure": "a calculated one from the Materials Project"}, "ground_state": {"method": "r²SCAN+U", "program": "dft", "energy_above_hull_meV_per_atom": 0}, "notes_on_the_results": {"notes": ["By their coarse meshes of k-points, the list's energies can be several meV off.", "Spins are opposed in all of the Fe–Fe pairs at 4.82 Å and in half at 6.02 Å. The spins form alternating (1 −1 1) layers, 4.3 Å apart.", "This is the lowest state found from nine collinear starts. The list's distances and energies, per Fe, are from rougher runs with fewer k-points, on the structure relaxed from parallel spins. With the full k-points, and relaxed only where that promised a gain, this state lies 1.5 meV per Fe below parallel spins. Relaxing this order promised next to no gain, so its structure is the one to which the parallel start relaxed. The list leaves out further states, from 0.0 up.", "The electrons with a U may settle in several states, and this is the lowest that a search found in this cell."]}}